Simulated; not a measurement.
{"material": "amorphous Ta₆₉Ga₂₆Bi₅ oxide", "family": "optical oxide films and glasses", "design": {"base": "Ta", "second": "Ga", "second_percent": 26, "third": "Bi", "third_percent": 5, "fourth": null, "fourth_percent": 0}, "nominal_atomic_percent": {"Bi": 1.57, "Ga": 8.15, "O": 68.65, "Ta": 21.63}, "method": "One cell of this glass, which learned potentials quenched from the melt and DFT then relaxed. One cell's values scatter about the glass's. Springs kept the hot anions from pairing. So fast a quench leaves more disorder than a real glass has, and the composition may really crystallise or unmix. VASP then calculated the cells in r²SCAN+rVV10 at one k-point, without spin. A cell counts as relaxed if no force is over 0.15 eV/Å. A learned potential proposes how the ions follow a strain or a field, and directions in which it slides are pinned. That can leave one cell's modulus a fifth too high. The moduli are Voigt's averages, an upper bound. Neighbours are counted within 1.32 times the cation's usual distance to its three nearest anions, and their means are over the cations. The mean bond length averages each kind of bond's median. The formation energy is from the elements' crystals and molecules, whose runs had their own cutoff and k-meshes, with no correction. The electrons' responses are plain r²SCAN's. The spectrum is of independent electrons on a finer mesh, with the empty bands raised by HSE06's shift. Tauc's line is fitted where α is 30,000 to 200,000 per cm, and no gap is given where it ends well below the cells' lowest transitions. The index is at 633 nm, from ε∞ in a finite field, with that spectrum's dispersion.", "check_against_measurements": {"summary": "Against measurements on dense films and bulk glasses of oxides and oxynitrides, this method's mean error, and its root-mean-square error in a change, were: density 1% low and 5% (45 cases); Young's modulus 18% low and 21% (29 cases); index 1% high and 3% (34 cases); dielectric constant κ 3% low and 37% (76 cases); Tauc gap 13% low and 23% (31 cases, and 1 with no value). Over amorphous materials of all sorts, they were 1% high and 2% for 50 bond lengths, and 1% high and 13% for 53 coordination numbers. No formation energy or thermal conductivity was compared.", "properties": {"density": {"bar": "met", "least_change_taken_as_resolved": "12%"}, "Young's modulus": {"bar": "missed, with an error in a change of 21% (23% among films), against a bar of 11% and 64% for predicting no change", "least_change_taken_as_resolved": "26%"}, "refractive index": {"bar": "missed, with an error in a change of 4.1% among films, against a bar of 3.5% and 19% for predicting no change", "least_change_taken_as_resolved": "7%"}, "dielectric constant κ": {"bar": "missed, with an error in a change of 37% (45% among films), against a bar of 15% and 90% for predicting no change", "least_change_taken_as_resolved": "57%"}, "Tauc gap": {"bar": "missed, with an error in a change of 23%, against a bar of 9% and 39% for predicting no change", "least_change_taken_as_resolved": "26%"}, "mean bond length": {"bar": "missed, with an error in a change of 2.7% among films, against a bar of 2% and 22% for predicting no change", "least_change_taken_as_resolved": "4%"}, "mean coordination number": {"bar": "missed, with an error in a change of 13% (15% among films), against a bar of 10% and 69% for predicting no change", "least_change_taken_as_resolved": "17%"}}}, "atoms_in_the_cell": {"Bi": 2, "Ga": 8, "O": 70, "Ta": 22}, "density_g_per_cm3": 7.291, "youngs_modulus_gpa": 88.998, "mean_coordination": 5.531, "mean_bond_length_angstrom": 1.994, "formation_energy_ev_per_atom": -2.746, "static_dielectric_constant": 17.585, "refractive_index": 2.07, "tauc_gap_ev": 4.733, "bulk_modulus_gpa": 64.263, "shear_modulus_gpa": 35.061, "electronic_dielectric_constant": 4.117, "hse06_gap_between_levels_at_gamma_ev": 4.56, "failures": [], "structure_from_the_learned_potential": {"cubic_cell_side_angstrom": 11.352, "positions_angstrom": {"Bi": [[0.524, 7.33, 9.48], [9.03, 5.348, 3.197]], "Ga": [[11.171, 4.266, 7.423], [2.779, 3.071, 4.834], [5.953, 6.525, 0.683], [3.27, 11.081, 0.839], [10.857, 3.026, 10.591], [0.7, 10.229, 2.885], [1.193, 1.951, 1.652], [7.026, 0.252, 3.625]], "O": [[0.851, 2.826, 6.503], [8.533, 1.27, 1.916], [8.058, 5.575, 9.093], [3.865, 1.459, 0.618], [4.983, 3.579, 1.038], [3.613, 3.592, 6.703], [9.238, 6.134, 5.232], [2.33, 1.325, 8.076], [5.653, 11.06, 4.741], [8.773, 7.579, 3.271], [4.485, 3.567, 3.981], [0.213, 8.679, 7.845], [10.104, 4.71, 10.843], [0.351, 9.2, 10.744], [3.816, 0.105, 2.717], [9.283, 3.989, 6.866], [1.128, 6.689, 0.404], [3.676, 6.493, 7.852], [8.985, 2.528, 10.678], [4.351, 6.033, 5.298], [6.993, 3.314, 4.991], [7.148, 8.647, 5.096], [11.022, 6.188, 2.853], [8.446, 0.998, 4.606], [0.206, 3.021, 8.829], [4.991, 1.048, 9.311], [10.486, 5.921, 7.833], [5.705, 8.258, 7.564], [2.482, 11.118, 10.354], [7.858, 10.125, 2.997], [6.876, 5.469, 6.439], [1.96, 4.711, 4.982], [1.404, 11.299, 1.396], [6.665, 5.661, 3.524], [8.659, 7.742, 7.042], [4.133, 9.273, 5.39], [9.747, 1.452, 6.972], [1.627, 8.457, 2.091], [6.5, 1.367, 0.142], [10.223, 0.283, 0.134], [0.911, 2.006, 11.184], [6.791, 7.971, 1.37], [4.181, 6.571, 1.253], [10.606, 8.963, 5.251], [1.63, 5.001, 7.762], [3.115, 1.253, 5.194], [10.931, 2.769, 2.049], [4.918, 11.065, 7.282], [8.091, 10.189, 0.329], [0.494, 11.155, 6.282], [6.042, 1.572, 2.829], [7.308, 10.602, 6.976], [3.787, 9.353, 0.774], [3.628, 3.375, 9.632], [0.034, 0.21, 9.032], [10.586, 9.273, 2.274], [2.787, 7.646, 10.092], [2.473, 2.536, 2.816], [11.151, 0.432, 3.499], [6.549, 3.519, 10.017], [4.428, 9.574, 9.413], [7.382, 5.292, 0.651], [7.845, 0.317, 9.469], [9.646, 3.198, 4.383], [5.589, 6.818, 10.223], [2.459, 9.944, 7.467], [7.081, 2.086, 7.259], [9.577, 7.562, 0.689], [1.78, 7.518, 5.863], [1.873, 10.055, 4.348]], "Ta": [[3.627, 10.971, 4.498], [5.833, 4.873, 4.89], [5.853, 9.504, 6.153], [2.702, 5.931, 6.205], [2.523, 3.245, 8.133], [0.478, 11.068, 10.769], [8.575, 5.876, 7.278], [4.543, 7.679, 8.998], [6.603, 0.544, 8.116], [9.869, 1.691, 3.162], [8.214, 4.448, 10.578], [8.439, 2.507, 5.87], [5.129, 2.515, 10.699], [11.223, 7.511, 1.611], [8.343, 8.877, 1.687], [4.467, 2.364, 2.376], [8.263, 0.695, 11.351], [0.942, 9.25, 6.269], [3.452, 10.99, 8.624], [0.166, 1.217, 7.396], [2.858, 7.749, 0.721], [8.957, 8.06, 5.139]]}}, "structure_relaxed_by_dft": {"cubic_cell_side_angstrom": 11.144, "positions_angstrom": {"Bi": [[0.399, 7.103, 9.253], [8.885, 4.967, 3.135]], "Ga": [[10.934, 4.307, 7.195], [2.501, 3.003, 4.876], [5.84, 6.186, 1.159], [3.267, 10.854, 0.892], [10.709, 3.05, 10.429], [0.712, 9.894, 2.854], [1.144, 1.91, 1.668], [7.035, 0.117, 3.484]], "O": [[0.871, 2.833, 6.286], [8.273, 0.969, 2.019], [7.875, 5.766, 8.86], [3.79, 1.481, 0.652], [4.943, 3.57, 1.115], [3.491, 3.666, 6.637], [8.996, 6.129, 4.992], [2.279, 1.368, 7.963], [5.64, 10.622, 4.543], [8.868, 7.23, 2.886], [4.397, 3.544, 4.013], [11.127, 8.616, 7.722], [10.014, 4.777, 10.416], [0.422, 9.008, 10.548], [3.743, 0.155, 2.745], [9.055, 4.064, 6.743], [1.041, 6.458, 0.386], [3.789, 6.249, 7.777], [8.849, 2.589, 10.523], [4.279, 6.105, 5.106], [7.121, 3.541, 4.617], [6.747, 8.086, 4.806], [10.86, 5.652, 2.662], [8.314, 0.965, 4.596], [0.244, 3.045, 8.625], [4.92, 1.081, 9.125], [10.271, 6.001, 7.566], [5.804, 8.007, 7.604], [2.482, 10.933, 10.216], [8.062, 9.628, 3.237], [6.692, 5.473, 6.217], [1.889, 4.755, 4.888], [1.396, 11.066, 1.409], [6.288, 5.643, 3.062], [8.502, 7.877, 6.618], [4.04, 8.992, 5.454], [9.499, 1.555, 6.982], [1.497, 8.115, 2.187], [6.389, 1.416, 0.197], [10.041, 0.305, 0.212], [0.978, 2.027, 10.978], [6.66, 7.827, 1.389], [3.986, 6.301, 1.479], [10.451, 8.814, 4.931], [1.539, 5.047, 7.712], [3.129, 1.234, 5.189], [10.577, 2.665, 1.895], [4.808, 10.85, 7.072], [7.807, 10.042, 0.298], [0.379, 11.028, 6.098], [5.937, 1.536, 2.923], [7.198, 10.375, 6.748], [3.69, 9.101, 0.9], [3.54, 3.45, 9.585], [0.019, 0.234, 8.89], [10.377, 9.079, 2.065], [2.782, 7.398, 9.967], [2.348, 2.529, 2.894], [11.047, 0.373, 3.46], [6.464, 3.544, 9.773], [4.373, 9.354, 9.264], [7.44, 5.177, 0.721], [7.718, 0.409, 9.236], [9.722, 3.041, 4.399], [5.46, 6.558, 10.364], [2.318, 9.825, 7.361], [6.763, 2.113, 6.914], [9.428, 7.428, 0.404], [1.713, 7.416, 5.917], [1.898, 9.824, 4.308]], "Ta": [[3.632, 10.72, 4.544], [5.682, 4.922, 4.617], [5.814, 9.108, 6.063], [2.715, 5.868, 6.146], [2.431, 3.28, 8.105], [0.504, 10.842, 10.615], [8.355, 6.044, 7.002], [4.572, 7.413, 9.016], [6.459, 0.554, 7.858], [9.71, 1.547, 3.151], [8.089, 4.54, 10.274], [8.277, 2.558, 5.762], [5.049, 2.576, 10.555], [10.927, 7.186, 1.619], [8.273, 8.654, 1.468], [4.364, 2.297, 2.453], [8.132, 0.755, 11.098], [0.803, 9.111, 6.174], [3.414, 10.786, 8.49], [0.152, 1.248, 7.286], [2.774, 7.483, 0.786], [8.694, 8.085, 4.648]]}}, "run_times": ["melt and quench on the learned potential PET-MAD-S 1.6 (with VASP's single points, to correct its pressure), 6 runs (102 atoms): 7,367 to 8,514 s each on 4 vCPUs (AMD EPYC).", "r²SCAN+rVV10 relaxation in VASP, 6 runs (102 atoms): 966 to 2,198 s each on 16 vCPUs (AMD EPYC, Intel Xeon).", "r²SCAN response to a field in VASP, 4 runs (102 atoms): 1,494 to 3,652 s each on 16 vCPUs (AMD EPYC, Intel Xeon).", "r²SCAN+rVV10 force constants in VASP, 4 runs (102 atoms): 878 to 1,330 s each on 16 vCPUs (AMD EPYC, Intel Xeon).", "r²SCAN+rVV10 elastic constants in VASP, 6 runs (102 atoms): 1,628 to 2,728 s each on 16 vCPUs (AMD EPYC, Intel Xeon).", "HSE06 levels in VASP, 4 runs (102 atoms): 362 to 476 s each on 16 vCPUs (AMD EPYC).", "r²SCAN optical spectrum in VASP, 4 runs (102 atoms): 600 to 1,362 s each on 16 vCPUs (AMD EPYC, Intel Xeon)."]}